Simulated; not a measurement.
{"formula": "Ni3V2O8", "space_group": "Cmce", "property": "the elastic constants, and the bulk, shear and Young's moduli", "method": {"name": "small strains, starting from the crystal as relaxed in rev-vdW-DF2", "program": "VASP 6.6.1", "run_in": "rev-vdW-DF2", "as_run": ["VASP strained the relaxed crystal, in rev-vdW-DF2."], "in_general": "The cell is strained slightly along each independent direction, its atoms are relaxed, and the elastic constants are read from the stresses, in the ground state's own method and magnetic order. The moduli are Hill's means for a dense polycrystal at 0 K. They say how a perfect crystal gives at first, and nothing of when it yields or breaks. Our DFT code, VASP or ABINIT gives the forces and stresses, and our own scripts fit the constants to them. Outside our DFT code they also relax the atoms, and they correct VASP's stress for its cutoff."}, "notes": ["VASP strained the relaxed crystal, in rev-vdW-DF2."], "values": {"bulk_modulus_in_GPa": 138, "shear_modulus_in_GPa": 65, "Young's_modulus_in_GPa": 168}, "structure": {"cell": {"a": 5.872, "b": 11.398, "c": 8.186}, "sites": [["Ni", "4a", 0, 0, 0], ["Ni", "8e", 0.25, 0.13, 0.25], ["V", "8f", 0, 0.1251, 0.618], ["O", "8f", 0, 0.0001, 0.2459], ["O", "8f", 0, 0.247, 0.2328], ["O", "16g", 0.2388, 0.1185, 0.4964]], "relaxed_in": "rev-vdW-DF2", "starting_structure": "a measured one from the Crystallography Open Database"}, "notes_on_the_results": {"notes": ["Elastic constants in GPa (atoms relaxed under strains of about 1%, x along a and y in the plane of a and b, averaged over magnetic domains): C₁₁ = 218, C₁₂ = 95.6, C₁₃ = 93.0, C₂₂ = 237, C₂₃ = 94.4, C₃₃ = 221, C₄₄ = 59.2, C₅₅ = 69.6, C₆₆ = 63.3.", "A polycrystal, by Hill's mean: bulk modulus 138 GPa, shear modulus 64.5 GPa, Young's modulus 168 GPa, Poisson's ratio 0.30."]}, "run_times": {"this_calculation": ["The learned potential PET-OMat, finite-difference Hessian to precondition DFT's relaxation, 9 runs (26 atoms): 12 to 18 s each on 4 vCPUs (AMD EPYC), summing to 2.3 min.", "VASP, rev-vdW-DF2 relaxation in a fixed cell for the elastic constants, 9 runs (26 atoms, 220 k-points, spin-polarised): from 32 min (2 steps) to 1.9 h (5 steps) on 32 vCPUs, summing to 11 h.", "Together these used 341 vCPU-hours."]}}